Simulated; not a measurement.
{"formula": "Au6InAl", "space_group": "C2/m", "property": "relaxed structure and formation energy", "method": {"name": "r²SCAN", "program": "dft", "known_error": "On alloys and other crystals with few anions or none in our tests, it missed measured formation enthalpies by 0.05 eV per atom and volumes by 1.5% on average. Its competing phases and elements may have used any of our builds. Put on one zero, their energies agreed within 0.13 meV per atom in nine of ten, but about one magnetic run in fifty ended in another state."}, "notes": ["A learned potential took the relaxation's first steps, and DFT finished it. No distortion of lower symmetry was looked for, except any that an order of spins or orbitals brings, so the crystal may be unstable against one.", "The values with spin–orbit coupling rest on a further run, with no atom moved. All the others leave it out.", "The hull is built from a list of measured and predicted phases of these elements, in the same method. Most of those were relaxed by a learned potential and then loosely by DFT, which in a few left the potential's cell as it was.", "In our tests the cohesive energies of 22 transition metals missed by 0.4 eV per atom on average, and a compound carries its elements' errors in proportion.", "The states at the Fermi level are averaged over about 0.1 eV.", "A label such as Au1 counts that element's sites, in the structure's order.", "The formation energy is relative to fcc Au, tetragonal In and fcc Al.", "Our list of phases has no other structure of this formula, so none was compared."], "values": {"formation_energy_eV_per_atom": -0.154, "energy_above_hull_meV_per_atom": 49, "cohesive_energy_eV_per_atom": 3.47, "band_gap_eV": 0.0, "states_at_fermi_level_per_eV_per_atom": 0.32, "unenhanced_sommerfeld_coefficient_mJ_per_K2_per_mol_of_atoms": 0.75, "density_g_per_cm3": 15.13, "volume_Å3_per_atom": 18.16, "magnetic_order": "none", "formation_energy_with_spin_orbit_eV_per_atom": -0.158, "band_gap_with_spin_orbit_eV": 0.0, "states_at_fermi_level_with_spin_orbit_per_eV_per_atom": 0.32, "dimensions_of_bonding": 3, "is_polar": false, "nearest_neighbours_Å": {"Au–Al": 2.6, "Au–In": 2.89}, "neighbours": {"Au1": "1 Al at 2.68 Å, 9 Au at 2.85 to 3.13 Å and 1 In at 2.94 Å", "Au2": "2 Al at 2.60 and 3.20 Å, 7 Au at 2.82 to 3.13 Å and 2 In at 2.89 and 2.93 Å", "In": "10 Au (4 at 2.89, 4 at 2.93 and 2 at 2.94 Å)", "Al": "10 Au (4 at 2.60, 2 at 2.68 and 4 at 3.20 Å)"}, "shortest_distances_of_other_pairs_Å": {"In–Al": 3.58}, "lowest_mixture_of_other_formulas": [{"formula": "Au4Al", "space_group": "P2_13", "share_of_atoms": 0.625, "formation_energy_eV_per_atom": -0.212, "structure_is_from": "the Materials Project"}, {"formula": "Au10In3", "space_group": "P6_3/m", "share_of_atoms": 0.232, "formation_energy_eV_per_atom": -0.131, "structure_is_from": "the Materials Project"}, {"formula": "AuIn", "space_group": "Cmcm", "share_of_atoms": 0.143, "formation_energy_eV_per_atom": -0.28, "structure_is_from": "our own calculations"}], "energy_above_that_mixture_meV_per_atom": 49}, "structure": {"cell": {"a": 7.267, "b": 7.162, "c": 6.49, "beta": 120.68}, "sites": [["Au", "4i", 0.2224, 0, 0.5269], ["Au", "8j", 0.1035, 0.2812, 0.7552], ["In", "2a", 0, 0, 0], ["Al", "2b", 0, 0.5, 0]], "relaxed_in": "r²SCAN", "before_relaxation": {"source": "a calculated one from the Alexandria database", "space_group": "C2/m", "cell": {"a": 7.287, "b": 7.276, "c": 6.52, "beta": 120.08}, "sites": [["Au", "4i", 0.2213, 0, 0.5255], ["Au", "8j", 0.1036, 0.2819, 0.7553], ["In", "2a", 0, 0, 0], ["Al", "2b", 0, 0.5, 0]]}}, "notes_on_the_results": {"notes": ["No lower state came from starting with parallel spins."]}, "run_times": {"relaxation_and_ground_state": ["The learned potential PET-MAD, first guess at the structure, which DFT may not use (8 atoms): 13 s on 4 vCPUs (AMD EPYC).", "r²SCAN single point, 4 runs (8 atoms): from 11 s (64 k-points, spin-polarised) to 22 s (245 k-points, spin-polarised, light settings) on 4 vCPUs (AMD EPYC), summing to 65 s.", "r²SCAN single point (8 atoms, 600 k-points): 11 s on 16 vCPUs (AMD EPYC).", "r²SCAN relaxation, 2 runs (8 atoms, 5 steps): 12 s (300 k-points) and 18 s (600 k-points) on 16 vCPUs (AMD EPYC).", "r²SCAN single point with band energies (8 atoms, 336 k-points, bands at 403 k-points): 17 s on 16 vCPUs (AMD EPYC).", "r²SCAN single point with density of states (8 atoms, 128 k-points, 1,024-point k-mesh for the density of states): 13 s on 16 vCPUs (AMD EPYC).", "r²SCAN+SOC single point with density of states (8 atoms, 128 k-points, 1,024-point k-mesh for the density of states): 34 s on 16 vCPUs (AMD EPYC).", "Together these used 33 vCPU-minutes."]}}